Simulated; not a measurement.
{"subject": "Diffusion of one W adatom at a close-packed step of Pd(100)", "series": ["Adatoms at a close-packed step of Pd(100), in which the adatom changes", "W adatoms at a close-packed step of metals' fcc (100) faces, in which the substrate's metal changes"], "substrate": "The cell has Pd₈₀ and one adatom, in 10.96 × 12.56 Å at 84°, and is 23.5 Å high. It was cut from the fcc crystal (a = 3.875 Å in PBEsol), with close-packed rows along x, and its lowest 40 atoms are held. The slab is the vicinal (9 1 1) face, whose straight steps have no kinks and lie only four or five rows apart. The clean slab was relaxed in each semilocal method, also from one random shake, which found nothing lower by over 0.02 eV. No other reconstruction was tried, whatever the real face does.", "method": {"PBEsol": "Plane-wave PAW in the DFT code, with a cutoff of 420 eV (the middle of a smooth one), 3 × 3 k-points centred on Γ, Gaussian smearing of 0.15 eV extrapolated to zero, and a dipole correction. Sites and saddles were run without spin, unless a test of each found a lower magnetic state. Each site and saddle is converged to 0.03 eV/Å on DFT's own forces, and each saddle's DFT curvature along its path is negative or nearly zero, unless a doubt says otherwise. Forces had an SCF tolerance of 1e-6 eV an atom, which is looser than the default. Each energy had the default, and the program's search for lower electronic states. In a magnetic slab that search keeps the order of the slab's moments.", "r²SCAN+rVV10": "Converged in the same way at its own lattice constant (+0.4%), with a cutoff of 450 eV. Its points began at PBEsol's, and it had no search of its own for other sites or paths.", "RPBE": "Converged in the same way at its own lattice constant (+2.7%), with a cutoff of 420 eV. Its points began at PBEsol's, and it had no search of its own for other sites or paths.", "search": "The learned potential PET-MAD-S v1.6.0, corrected to this case's 10 PBEsol points, proposed the structures. From 20 unlike places it found 1 site and traced 1 path between sites. Exchange with the surface's atoms isn't covered. Every energy here is DFT's, but which sites a saddle joins, and the stability of each point in other directions, rest on that corrected potential.", "left_out": "The energies have no zero-point or thermal part, and no spin–orbit coupling. The cell is neutral, and the surface has no defects but those named."}, "known_errors": ["Against 5 measured barriers along steps, r²SCAN+rVV10's median error is 35% (0.27 eV), and against 10 measured Ehrlich–Schwoebel barriers it is 0.15 eV (120% of their mean size), with 0.68 eV the worst. PBEsol's are 39% and 136%, and RPBE's 30% and 98%. Always guessing the median measured value would err by 18% and 0.05 eV (44%), so both miss our marks. It was noticed afterwards that one measured descent probably counts from a trap at the step's brink. Counted so, r²SCAN+rVV10's median error falls to 0.10 eV (85%), which still misses. Real steps have kinks, at which descent can be easier. On flat faces, mostly of metals, r²SCAN+rVV10's barriers have a median error of 26% against 87 measurements, which misses our mark of 20%.", "Against 26 measured adsorption energies of metal atoms, nearly all on metals, r²SCAN+rVV10's median error is 26% (0.53 eV; always guessing the measured median gives 15%), and it binds too strongly in 21. That misses our mark of 10%.", "A harder search from other starts, begun on another potential, was made for 7 random cases of this sort (1 slower one had not ended, and may do worse). It changed none of 27 barriers by over 0.03 eV, and 1 more had a value in only one of the searches. Rearranged structures are only met by chance, and it met one over 0.1 eV below the usual search's lowest in none of those cases.", "In 4 random cases at steps, one more layer with a finer k-mesh and more vacuum changed barriers by a mean of 0.02 eV (4% of their mean size) and at most 0.05 eV, and adsorption energies by a mean of 0.01 eV (1% or less of their mean size) and at most 0.01 eV. It changed one case's Ehrlich–Schwoebel barriers by more, from +0.09 to -0.06 eV by a hop, and from -0.07 to -0.16 by exchange. Wider terraces weren't tried. "], "meanings": "An adsorption energy is from the clean slab and the free atom, and is negative where the atom binds. The terrace's hop runs along the step, between the first and second rows behind the edge's own. A barrier for descending counts from the lowest site at the brink, or from the terrace's if the brink has none. An Ehrlich–Schwoebel barrier is the descent's saddle less that of the terrace's hop. In an exchange the adatom takes the place of an atom of the edge, and pushes it out to the step's foot. Exchange on the terrace and along the foot isn't covered, though on some (100) faces it is the terrace's easier move.", "doubts": ["Some of these results are doubtful; see the notes after them."], "energies_eV": {"barrier for hopping along the step's foot": {"PBEsol": 1.161, "r²SCAN+rVV10": 1.188, "RPBE": 1.185}, "adsorption energy at the step's foot": {"PBEsol": -8.111, "r²SCAN+rVV10": -7.024, "RPBE": -6.549}, "adsorption energy in the rearranged structure": {"PBEsol": -9.531}}, "not_found": ["PBEsol has no barrier for hopping on the terrace, as its search found no stable site or no path for that.", "PBEsol has no barrier for descending by a hop, as its search found no stable site or no path for that."], "agreement_between_methods": ["The barrier for hopping along the step's foot spans 0.027 eV among these 3 methods, or 2% of their mean size.", "The adsorption energy at the step's foot spans 1.562 eV among these 3 methods, or 22% of their mean size.", "They agree on the sign of each energy that more than one of them gives."], "rates_per_second": {"about": "At 25, 100, 250 and 400 °C, for crossing one copy of that saddle from the site that its barrier counts from, by transition-state theory with no tunnelling or recrossing. Every method takes PBEsol's prefactors, which treat the adatom alone, on a held slab, as a quantum harmonic oscillator. The prefactors haven't been checked against measurements, and an error of 0.1 eV in a barrier changes a rate 49-fold at 25 °C and 5.6-fold at 400 °C.", "hopping along the step's foot": {"prefactor": "3.7e12, 3.7e12, 3.7e12, 3.7e12 (from vibrations of 4.0, 4.1 and 4.5 THz at the site, and 4.0 and 5.1 THz across the saddle)", "PBEsol": "8.8e-8, 7.7e-4, 2.4e1, 7.5e3", "r²SCAN+rVV10": "3.1e-8, 3.3e-4, 1.3e1, 4.7e3", "RPBE": "3.5e-8, 3.7e-4, 1.4e1, 4.9e3", "fastest_over_slowest": "2.9, 2.3, 1.8, 1.6"}}, "sites_and_saddles_in_PBEsol": {"site at the step's foot": {"nearest_neighbours_A": "2 Pd at 2.36, 2 Pd at 2.43, 1 Pd at 2.48", "distance_beyond_the_edge's_row_A": 2.67, "height_over_the_edge's_row_A": -0.44, "most_displaced_atom_of_the_slab": "Pd, by 0.28 Å", "adatom's_Bader_charge_e": 1.03, "adatom's_Hirshfeld_moment_muB": 0.0, "change_in_the_work_function_eV": -0.17, "atoms_around_the_adatom_A": "W 0.00 0.00 0.00; Pd 1.50 -0.98 -1.54; Pd -1.50 -0.98 -1.54; Pd -1.41 1.73 -0.96; Pd 1.41 1.74 -0.96; Pd 0.00 -2.48 0.17; Pd 0.00 0.66 -3.22; Pd -2.77 -2.74 0.08; Pd 2.77 -2.75 0.08"}, "saddle along the step's foot": {"nearest_neighbours_A": "1 Pd at 2.25, 2 Pd at 2.44, 1 Pd at 2.45", "distance_beyond_the_edge's_row_A": 2.15, "height_over_the_edge's_row_A": -0.08, "most_displaced_atom_of_the_slab": "Pd, by 0.46 Å", "adatom's_Bader_charge_e": 0.96, "adatom's_Hirshfeld_moment_muB": 0.0, "change_in_the_work_function_eV": -0.16, "adatom's_rough_share_of_the_motion_along_the_path": 0.59, "atoms_around_the_adatom_A": "W 0.00 0.00 0.00; Pd -0.01 -0.51 -2.19; Pd 1.39 -2.01 -0.09; Pd -1.39 -2.01 -0.10; Pd 0.00 2.15 -1.17; Pd 2.69 -0.29 -1.67; Pd -2.71 -0.30 -1.68; Pd 2.73 2.35 -1.35; Pd -2.74 2.34 -1.36; Pd 0.00 -3.17 -2.26; Pd 1.40 1.27 -3.52; Pd -1.40 1.27 -3.53"}, "rearranged structure": {"nearest_neighbours_A": "1 Pd at 2.43, 1 Pd at 2.52, 1 Pd at 2.53, 3 Pd at 2.57, 1 Pd at 2.62, 1 Pd at 2.71, 1 Pd at 2.72", "distance_beyond_the_edge's_row_A": 4.22, "height_over_the_edge's_row_A": -2.02, "most_displaced_atom_of_the_slab": "Pd, by 2.29 Å, with its neighbours 1 W at 2.43, 2 Pd at 2.64 Å", "adatom's_Bader_charge_e": 1.23, "adatom's_Hirshfeld_moment_muB": 0.0, "change_in_the_work_function_eV": -0.2, "atoms_around_the_adatom_A": "W 0.00 0.00 0.00; Pd 1.05 0.76 2.05; Pd 1.33 1.56 -1.47; Pd -0.03 -2.53 0.01; Pd -1.40 1.55 -1.49; Pd -2.55 -0.05 0.31; Pd 1.32 -1.13 -1.89; Pd -1.40 -1.14 -1.90; Pd -0.11 2.64 0.61; Pd 2.71 -0.11 0.21; Pd -0.03 0.52 -3.62; Pd 2.68 2.61 0.67; Pd 2.71 -2.75 -0.16; Pd -2.78 -2.71 -0.13; Pd -2.82 2.65 0.62"}}, "clean_surface": {"work_function_eV": {"PBEsol": 5.15, "r²SCAN+rVV10": 5.07, "RPBE": 4.82}, "largest_Hirshfeld_moment_of_an_atom_muB": {"PBEsol": 0.0, "r²SCAN+rVV10": 0.48, "RPBE": 0.33}}, "free_atom": {"moment_muB": {"PBEsol": 6.0, "r²SCAN+rVV10": 6.0, "RPBE": 6.0}, "note": "Each is that method's lowest state, while the real atom has 4 unpaired electrons (by ASE's table)."}, "notes_on_the_results": {"doubts": ["The search met a structure in which the atom has gone beneath the surface, or displaced or reacted with its atoms, and which is 1.42 eV lower in PBEsol. So any barriers are those of a metastable adatom, and the barrier to that structure, which wasn't calculated, may be lower.", "For the saddle along the step's foot, the program warned in RPBE that it couldn't confirm the electronic state as the lowest.", "The clean slab is magnetic in r²SCAN+rVV10 (up to 0.48 μB on an atom) and RPBE (up to 0.33 μB on an atom), but not in PBEsol. That magnetism may be an error of the functional, which its values then carry."]}, "run_times": ["r²SCAN+rVV10 relaxation of a bulk metal in the DFT code (1 atoms): 9 s on 8 vCPUs (AMD EPYC).", "r²SCAN+rVV10 relaxation of a clean slab (80 atoms): 90 s on one H100.", "PBEsol relaxation of a bulk metal in the DFT code (1 atoms): 7 s on 8 vCPUs (AMD EPYC).", "PBEsol relaxation of a clean slab, 2 runs (80 atoms): 15 to 28 s each on one H100.", "search for sites and paths on the learned potential PET-MAD-S v1.6.0 (81 atoms): 249 s on 8 vCPUs (AMD EPYC).", "PBEsol single points that steer the search in the DFT code, 2 runs (81 atoms): 13 to 22 s each on one H100.", "search for sites and paths on the learned potential PET-MAD-S v1.6.0, corrected to the DFT points so far, 2 runs (81 atoms): 122 to 161 s each on 8 vCPUs (Intel Xeon).", "PBEsol points that settle a minimum, and its search for lower states, in the DFT code, 2 runs (81 atoms): 34 to 36 s each on one H100.", "PBEsol points that settle a saddle, and its search for lower states, in the DFT code (81 atoms): 39 s on one H100.", "PBEsol single point of a clean slab, with the search for lower states, in the DFT code (80 atoms): 31 s on one H100.", "PBEsol states of a free atom in the DFT code (1 atoms): 13 s on 8 vCPUs (AMD EPYC).", "PBEsol single points for the adatom's vibrations in the DFT code, 2 runs (81 atoms): 24 to 32 s each on one H100.", "r²SCAN+rVV10 single point of a clean slab, with the search for lower states, in the DFT code (80 atoms): 29 s on one H100.", "r²SCAN+rVV10 states of a free atom in the DFT code (1 atoms): 31 s on 8 vCPUs (AMD EPYC).", "r²SCAN+rVV10 points that settle a minimum, and its search for lower states, in the DFT code (81 atoms): 62 s on one H100.", "r²SCAN+rVV10 points that settle a saddle, and its search for lower states, in the DFT code (81 atoms): 83 s on one H100.", "RPBE relaxation of a bulk metal in the DFT code (1 atoms): 12 s on 8 vCPUs (AMD EPYC).", "RPBE relaxation of a clean slab, 2 runs (80 atoms): 16 to 27 s each on one H100.", "RPBE single point of a clean slab, with the search for lower states, in the DFT code (80 atoms): 23 s on one H100.", "RPBE states of a free atom in the DFT code (1 atoms): 13 s on 8 vCPUs (AMD EPYC).", "RPBE points that settle a minimum, and its search for lower states, in the DFT code (81 atoms): 96 s on one H100.", "RPBE points that settle a saddle, and its search for lower states, in the DFT code (81 atoms): 122 s on one H100."]}